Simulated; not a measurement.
{"formula": "Mg3Sn(CO3)4", "space_group": "R32", "property": "band gap", "method": {"name": "HSE06, without phonons or spin–orbit coupling, but for the values that name the coupling", "program": "dft"}, "notes": ["HSE06's band edges were sought on its k-mesh, at points where the ground state's bands lie at or near their edges, and where its own levels pointed to a narrower gap. So a place that symmetry doesn't fix is usually taken from those bands, and is only rough.", "The change that spin–orbit coupling makes to the gap is from HSE06 made self-consistent with it.", "Coordinates of k are in the reciprocal axes of the conventional cell."], "structure": {"cell": {"a": 9.58, "c": 7.885}, "sites": [["Mg", "9d", 0.5465, 0, 0], ["Sn", "3a", 0, 0, 0], ["C", "3b", 0, 0, 0.5], ["C", "9e", 0.4536, 0, 0.5], ["O", "9e", 0.5884, 0, 0.5], ["O", "9e", 0.8655, 0, 0.5], ["O", "18f", 0.0113, 0.2122, 0.1902]], "relaxed_in": "r²SCAN", "starting_structure": "a calculated one from the Alexandria database"}, "values": {"band_gap_eV": 5.2, "gap_type": "direct", "valence_top_at": "near zone-boundary point k = (1, 0, 0)", "conduction_bottom_at": "near zone-boundary point k = (1, 0, 0)", "least_direct_gap_eV": 5.2, "band_gap_with_spin_orbit_eV": 5.01, "least_direct_gap_with_spin_orbit_eV": 5.01}, "ground_state": {"method": "r²SCAN", "program": "dft", "energy_above_hull_meV_per_atom": 59, "band_gap_eV": 4.36, "band_gap_with_spin_orbit_eV": 4.18, "magnetic_order": "none"}, "notes_on_the_results": {"on_the_method": {"known_error": "In our tests on crystals other than halides to which it gave 4 to 6 eV, HSE06 missed 14 measured band gaps by 0.4 eV on average, nearly always too narrow, and 28 edges of absorption by as much, either way."}}, "run_times": {"this_property": ["HSE06 single point with band energies, 2 runs (20 atoms, 3×3×3 k-mesh): 23 s (bands at 2 k-points) and 30 s (bands at 5 k-points) on 16 vCPUs (AMD EPYC).", "HSE06+SOC single point with band energies (20 atoms, 3×3×3 k-mesh, bands at 2 k-points): 2.9 min on 16 vCPUs (AMD EPYC).", "Together these used 60 vCPU-minutes."]}}